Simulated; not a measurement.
{"formula": "SmRh3B", "space_group": "Pm-3m", "property": "surface energy and work function", "of": {"face": "(1 1 0)", "terminations": ["SmRhB, with 2 Rh at 1.49 Å beneath it as cut", "2 Rh, with SmRhB at 1.49 Å beneath it as cut"]}, "method": {"name": "r²SCAN on a slab", "program": "our DFT code", "known_error": "In our r²SCAN tests on four faces of Fe and Ni, work functions were 0.25 to 1.0 eV too low, and Fe's mean surface energy matched measurement; other magnets' are untested."}, "notes": ["The slab was started in the crystal's magnetic order, and no other was tried at the face.", "The surface stress is rough: in our test on one face of a metal, it went from 0.8 to 1.9 N/m with the mesh and the thickness.", "The cut breaks 24.0 Rh–Rh (2.97 Å), 24.0 Sm–Rh (2.97 Å) and 8.0 Rh–B (2.10 Å) bonds per nm², for the two new faces together.", "The slab's two sides differ, so its energy and stress are their means, and any pair of numbers is in the order of the terminations.", "The slab is bare and stoichiometric. A learned potential (PET-OMat) chose its cut and starting positions, from which r²SCAN relaxed it, with its middle held. A reconstruction may have been missed, and no other thickness was tried.", "The remaining notes are on the crystal's structure and ground state.", "Sm is calculated as trivalent, with its 4f electrons held in the core, so their moment and levels are left out. Its PAW file is pslibrary's, regenerated with an added f projector that was set by agreement with VASP."], "caution": "The crystal's structure or ground state is in some doubt; see the notes after the results.", "values": {"mean_surface_energy_J_per_m2": 2.18, "work_function_eV": [3.19, 4.09], "mean_tensile_surface_stress_averaged_over_directions_N_per_m": 1.4, "outer_atoms_move_out_from_slab_middle_A": [{"Sm": -0.07, "Rh": -0.22, "B": -0.01}, {"Rh": -0.16}]}, "structure": {"cell": {"a": 4.204}, "sites": [["Sm", "1a", 0, 0, 0], ["Rh", "3c", 0, 0.5, 0.5], ["B", "1b", 0.5, 0.5, 0.5]], "relaxed_in": "r²SCAN", "starting_structure": "a measured one from the Crystallography Open Database", "slab": {"atoms": 20, "thickness_A": 11.9, "surface_cell": {"a": 4.2, "b": 5.95, "gamma": 90.0}}}, "ground_state": {"method": "r²SCAN", "program": "our DFT code", "energy_above_hull_meV_per_atom": 0, "magnetic_order_without_4f_moments": "ferromagnetic", "kind_of_order_is_decided_in_this_method": false}, "notes_on_the_results": {"notes": ["Another cut of this face gives 2.13 J/m².", "The remaining notes are on the crystal's structure and ground state.", "The magnetic order is undecided, since the lowest states are too close to rank with confidence. DFT often gives a metal weak moments, outside its 4f shells, that the real one lacks, so this one's may not be real. In the real crystal, ordered 4f spins can induce such weak moments, and set their order."]}, "run_times": {"this_property": ["The learned potential PET-OMat, first guess at the structure, which DFT may not use (5 atoms): 7 s on 4 vCPUs (Intel Xeon).", "The learned potential PET-OMat, screening and relaxations of candidate slabs, 3 runs (at most 96 atoms): from 35 s (1 face) to 2.0 min (7 faces) on 16 vCPUs (AMD EPYC), summing to 3.2 min.", "Our DFT code, r²SCAN relaxation in a fixed cell, 6 runs (spin-polarised, cell with vacuum): from 26 s (15 atoms, 81 k-points, 5 steps) to 2.4 min (50 atoms, 28 k-points, 5 steps) on 16 vCPUs (AMD EPYC), summing to 9.1 min.", "Our DFT code, r²SCAN single point, 8 runs: from 20 s (10 atoms, 1,540 k-points) to 3.6 min (50 atoms, 60 k-points, spin-polarised, cell with vacuum) on 16 vCPUs (AMD EPYC), summing to 9.8 min.", "Our DFT code, r²SCAN single point, 3 runs (5 atoms, spin-polarised): from 32 s (2,704 k-points) to 90 s (2,860 k-points) on 4 vCPUs (AMD EPYC), summing to 3.4 min.", "Together these used 6.1 vCPU-hours.", "These runs were for 5 cuts of its faces together."]}}